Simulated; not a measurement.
{"formula": "PtTe", "space_group": "R-3m", "property": "Raman spectrum", "method": {"name": "harmonic modes at Γ, from force constants by displacements in r²SCAN+rVV10", "program": "The DFT code, with our own scripts for the modes and their symmetries", "known_error": "In our tests on 8 metals, half of 23 measured Raman lines were met within 2.1%, but three were 13 to 15% off."}, "notes": ["Only a few kinds of bond are examined in naming a mode's motion, so it may also stretch others.", "The lines' areas aren't calculated.", "The k-points can move a metal's low modes far: in our tests a denser mesh raised one by half in one metal, and made a large imaginary one real in another.", "The values leave out spin–orbit coupling."], "caution": "Some of these results are doubtful; see the notes after them.", "values": {"lines_allowed_by_symmetry": 4, "strongest_line_cm-1": null, "strongest_line_percent_of_area": null, "strongest_line_efficiency_1e-9_per_cm_per_sr": null, "total_efficiency_1e-9_per_cm_per_sr": null, "lines": [{"frequency_cm-1": 89, "symmetry": "Eg", "kinetic_energy_and_motion": "Te 63%, Pt 37%"}, {"frequency_cm-1": 118, "symmetry": "A1g", "kinetic_energy_and_motion": "Pt 53%, Te 47%"}, {"frequency_cm-1": 171, "symmetry": "A1g", "kinetic_energy_and_motion": "Te 53%, Pt 47%"}, {"frequency_cm-1": 179, "symmetry": "Eg", "kinetic_energy_and_motion": "Pt 63%, Te 37%; stretches Pt–Te"}], "optical_modes_by_where_symmetry_allows_them": {"Raman": "2A1g + 2Eg", "infrared": "A2u + Eu"}}, "structure": {"cell": {"a": 3.964, "c": 20.212}, "sites": [["Pt", "6c", 0, 0, 0.1301], ["Te", "6c", 0, 0, 0.4024]], "relaxed_in": "r²SCAN+rVV10", "starting_structure": "a measured one from the Crystallography Open Database"}, "ground_state": {"method": "r²SCAN+rVV10", "program": "dft", "energy_above_hull_meV_per_atom": 0, "magnetic_order": "none"}, "notes_on_the_results": {"notes": ["In r²SCAN+rVV10 the crystal has no gap, so any laser would be in resonance.", "A separate calculation of its harmonic spectrum, by frozen waves, found no imaginary mode at its own wavevectors.", "The remaining notes are on the crystal's structure and ground state.", "Learned potentials relaxed some other structures of this formula and put them higher, and DFT didn't calculate them, so one may still be lower."]}, "run_times": {"this_property": ["r²SCAN+rVV10 finite-difference Γ-point phonons with their ground state (4 atoms, 2,704 k-points): 88 s on 16 vCPUs (AMD EPYC)."]}}